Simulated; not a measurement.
{"material": "amorphous SiO₂/largely crystalline HfO₂ with an oxide layer of Ge", "family": "dipole layers between amorphous silica and largely crystalline hafnia", "design": {"dopant": "Ge", "codopant": null, "share": 50}, "added_cations_1e14_per_cm2": {"Ge": 7.26}, "method": "Learned potentials made this structure. NEP89 quenched the two films, and PET-MAD relaxed them, and then, with every mass set to 25 u, melted the middle of the stack at 5000 K, held it at 3200 K for 4.5 ps, cooled it to 1400 K in 9 ps and then to 100 K, and relaxed it. r²SCAN at 500 eV (PAW, Γ point, dipole correction) then relaxed it for up to 12 steps, towards 0.12 eV/Å. Atoms tagged 0 stayed where the potentials put them, and those tagged 2 moved as one body. The undoped stacks' and crystalline oxides' values were calculated beforehand in the DFT code, with the same PAW files. A threshold shift is the vacuum step of a blank, which is the same stack with a layer of HfO₂, less this stack's.", "check_against_measurements": "This method missed its check: for six elements, differences between mean shifts were 0.32 V off, where 0.25 was allowed and predicting no change gives 0.44. That supports a large change's direction, and not its size. The other quantities are unchecked. No measured shift was compared for Ge.", "limits": "There is no silicon channel, gate metal or fixed charge, and the layer was put at the interface by hand. The potentials have no explicit long-range electrostatics. PET-MAD's energies favour large dipoles more than r²SCAN's do, so it probably exaggerates differences between layers. The slab's free faces can set its gap. The melt's height is fixed by an assumed volume for each oxide, which the added thickness mostly repeats.", "note": "This is one small glass. Its step scatters from glass to glass by 0.6 to 1.2 V, depending on the layer, so only the mean of many is a prediction. A state's shares are as the DFT code divides it among the atoms, and another division would give other shares.", "zero_of_the_shifts": "The blank only adds HfO₂ to HfO₂, which should shift nothing, yet its vacuum step lies 0.26 ± 0.05 V from that of the stack with no layer, for an unknown cause. So the zero of these shifts is unsure by about that much, and those from the blank were mostly more negative than the measured ones.", "threshold_shift_of_all_cells_V": {"mean": 0.011, "standard_error": 0.078, "cells": 122, "mean_from_the_stack_with_no_layer": 0.277}, "r2SCAN": {"vacuum_step_hafnia_less_silica_eV": -1.232, "slab_gap_eV": 3.939, "highest_filled_state_shares": {"Si": 0.0, "O": 0.95, "Hf": 0.05, "Ge": 0.0}, "lowest_empty_state_shares": {"Si": 0.02, "O": 0.6, "Hf": 0.11, "Ge": 0.27}, "threshold_shift_V": -0.173, "largest_force_left_eV_per_angstrom": 0.097, "dopants": {"Ge": {"effective_coordination_number": 3.97, "oxygen_bond_angstrom": 1.755, "share_of_its_oxygens_on_Si": 0.24, "share_of_its_oxygens_on_Hf": 0.48}}, "Si_O_Si_bridges": 45, "oxygens_on_one_Si": 6, "O_O_bonds": 0}, "structure_from_the_learned_potentials": {"cell_angstrom": [10.5, 10.5, 29.0], "elements": "Si O Si O O Si Si O Si O O O O Si O Si O O O O Si O Si O O Si Si Si O O O O Si O O Si O O O Si O O O Si O Si O O O O O O O Si Si O O O O O O O Si Si Si O Si O O Si O O O Hf O O O Hf Hf O Hf O O O O O O O O O O Hf O O O Hf O O O Hf O O O O O Hf O O O Hf O Hf O Hf Hf O Hf O O O O O Hf Hf O Hf Hf O O O Hf O Hf Hf O O Hf O O O Hf O Hf Hf Ge O O O O O O O O O Ge O O O O Ge Ge Ge Ge Ge O Ge O O", "tags": "000011000110111111111010000111101010110101001101010011001110000000001100122111212212122122211111112122112221221221221211122211112212211221222111111111111111111111111111", "positions_angstrom": [[4.75, 7.036, 8.607], [2.42, 5.132, 5.861], [0.911, 1.338, 6.126], [9.968, 1.146, 5.357], [8.51, 0.467, 11.917], [7.333, 5.658, 9.258], [4.015, 5.354, 6.238], [6.361, 6.863, 8.817], [9.177, 10.267, 5.79], [10.312, 8.323, 9.819], [5.959, 0.066, 11.732], [8.077, 5.046, 7.959], [2.574, 5.873, 13.161], [4.918, 1.224, 11.279], [6.512, 4.442, 9.942], [0.268, 8.453, 11.388], [2.272, 4.56, 10.725], [9.561, 7.78, 12.216], [4.64, 1.093, 9.657], [2.298, 8.644, 9.259], [1.318, 4.628, 9.382], [4.184, 5.686, 7.847], [3.002, 8.078, 10.61], [8.884, 2.545, 8.071], [4.571, 6.675, 5.45], [6.017, 2.934, 6.213], [1.333, 4.062, 6.454], [7.342, 10.406, 10.944], [2.535, 8.831, 13.737], [5.942, 4.849, 12.501], [3.967, 8.996, 11.467], [9.097, 10.41, 7.43], [9.904, 3.678, 11.474], [2.568, 8.235, 5.47], [0.269, 4.686, 12.419], [8.727, 3.839, 7.098], [0.484, 10.007, 11.838], [7.173, 0.839, 9.599], [7.56, 3.459, 6.009], [8.099, 7.528, 11.536], [10.188, 4.301, 6.461], [5.718, 2.588, 11.559], [1.618, 2.688, 5.62], [0.97, 7.788, 8.822], [1.132, 6.188, 8.97], [10.018, 0.74, 11.404], [4.386, 8.223, 7.546], [2.693, 1.225, 15.36], [6.209, 0.022, 7.465], [9.923, 0.709, 9.809], [0.701, 8.116, 7.288], [10.209, 9.089, 5.269], [10.374, 4.022, 9.929], [1.916, 4.633, 12.347], [6.171, 10.5, 5.835], [0.667, 1.459, 7.725], [8.224, 6.295, 10.478], [2.493, 3.274, 13.018], [4.042, 6.975, 10.052], [5.818, 1.536, 5.374], [7.659, 10.104, 5.26], [1.819, 3.884, 7.976], [4.148, 8.184, 5.924], [5.887, 1.155, 8.575], [1.2, 8.951, 5.984], [4.926, 4.071, 5.821], [9.696, 1.158, 8.316], [5.078, 9.391, 5.334], [8.284, 3.676, 11.716], [6.671, 3.869, 11.44], [1.77, 10.483, 5.995], [5.759, 2.565, 7.784], [4.28, 4.297, 19.825], [4.332, 2.565, 23.316], [0.332, 9.569, 21.728], [6.782, 4.431, 20.056], [4.473, 6.31, 17.415], [5.239, 9.614, 19.588], [6.998, 7.815, 22.213], [1.845, 9.526, 17.992], [4.335, 6.064, 23.315], [3.189, 0.816, 23.738], [9.229, 9.149, 18.811], [5.631, 7.814, 23.686], [7.11, 7.288, 12.813], [0.334, 6.067, 21.728], [5.583, 9.568, 21.729], [4.749, 6.888, 14.444], [0.379, 4.315, 23.682], [8.108, 2.565, 21.924], [8.111, 6.066, 21.922], [5.937, 9.723, 15.839], [6.766, 7.769, 19.979], [7.32, 2.808, 15.659], [9.065, 0.842, 17.084], [5.228, 5.936, 19.573], [9.702, 0.983, 19.828], [1.652, 0.873, 20.132], [8.439, 4.315, 23.736], [0.453, 5.917, 19.619], [5.58, 2.566, 21.729], [3.191, 7.816, 23.737], [5.166, 1.024, 16.406], [9.234, 6.331, 18.549], [0.329, 2.564, 21.725], [9.584, 2.564, 23.312], [3.188, 4.316, 23.74], [6.825, 5.832, 17.968], [5.63, 4.314, 23.685], [9.587, 9.564, 23.316], [6.677, 9.673, 18.115], [9.583, 6.064, 23.313], [0.382, 0.816, 23.685], [8.285, 4.331, 18.579], [1.747, 4.316, 22.212], [2.861, 9.566, 21.926], [3.121, 0.523, 17.243], [5.583, 6.065, 21.728], [1.174, 7.854, 20.11], [9.558, 4.17, 20.009], [1.563, 4.236, 20.103], [8.441, 0.817, 23.74], [4.334, 9.566, 23.314], [6.997, 0.815, 22.214], [2.32, 7.176, 15.811], [0.545, 9.731, 19.598], [7.851, 7.8, 18.319], [6.566, 0.743, 20.159], [2.858, 2.566, 21.927], [2.861, 6.064, 21.926], [5.467, 2.694, 19.487], [5.631, 0.817, 23.687], [1.747, 0.815, 22.21], [2.834, 7.642, 17.668], [6.687, 5.416, 15.162], [8.109, 9.566, 21.932], [1.749, 7.815, 22.211], [4.27, 0.849, 18.984], [8.44, 7.813, 23.739], [0.381, 7.817, 23.684], [6.996, 4.315, 22.211], [10.007, 2.147, 15.057], [8.12, 0.6, 18.765], [0.514, 2.594, 19.578], [5.91, 6.311, 16.452], [1.705, 6.16, 18.185], [5.158, 3.424, 17.588], [4.18, 9.266, 16.982], [7.602, 8.829, 10.704], [7.552, 0.087, 15.023], [1.68, 7.644, 11.482], [4.558, 3.335, 14.837], [1.692, 3.751, 15.624], [10.035, 3.508, 17.67], [5.616, 2.7, 16.088], [7.388, 2.496, 18.526], [4.172, 7.853, 19.464], [6.808, 7.857, 16.408], [3.673, 0.962, 12.32], [2.957, 7.185, 14.243], [2.872, 2.835, 14.662], [0.517, 2.722, 16.42], [3.785, 9.824, 13.0], [6.128, 6.11, 13.625], [5.055, 9.645, 14.14], [8.463, 1.445, 15.578], [10.472, 2.198, 11.872], [1.43, 1.832, 17.698]]}, "structure_after_r2SCAN": {"cell_angstrom": [10.5, 10.5, 29.0], "elements": "Si O Si O O Si Si O Si O O O O Si O Si O O O O Si O Si O O Si Si Si O O O O Si O O Si O O O Si O O O Si O Si O O O O O O O Si Si O O O O O O O Si Si Si O Si O O Si O O O Hf O O O Hf Hf O Hf O O O O O O O O O O Hf O O O Hf O O O Hf O O O O O Hf O O O Hf O Hf O Hf Hf O Hf O O O O O Hf Hf O Hf Hf O O O Hf O Hf Hf O O Hf O O O Hf O Hf Hf Ge O O O O O O O O O Ge O O O O Ge Ge Ge Ge Ge O Ge O O", "tags": "000011000110111111111010000111101010110101001101010011001110000000001100122111212212122122211111112122112221221221221211122211112212211221222111111111111111111111111111", "positions_angstrom": [[4.75, 7.036, 8.607], [2.42, 5.132, 5.861], [0.911, 1.338, 6.126], [9.968, 1.146, 5.357], [8.516, 0.503, 11.906], [7.35, 5.675, 9.255], [4.015, 5.354, 6.238], [6.361, 6.863, 8.817], [9.177, 10.267, 5.79], [10.328, 8.35, 9.817], [5.974, 0.092, 11.707], [8.077, 5.046, 7.959], [2.56, 5.961, 13.172], [4.948, 1.272, 11.266], [6.536, 4.472, 9.961], [0.284, 8.488, 11.384], [2.288, 4.634, 10.712], [9.572, 7.815, 12.202], [4.647, 1.12, 9.654], [2.3, 8.654, 9.249], [1.327, 4.642, 9.376], [4.184, 5.686, 7.847], [3.017, 8.114, 10.602], [8.884, 2.545, 8.071], [4.571, 6.675, 5.45], [6.017, 2.934, 6.213], [1.333, 4.062, 6.454], [7.359, 10.437, 10.926], [2.562, 8.936, 13.69], [5.989, 4.885, 12.524], [3.991, 9.029, 11.453], [9.097, 10.41, 7.43], [9.933, 3.704, 11.482], [2.568, 8.235, 5.47], [0.293, 4.73, 12.41], [8.727, 3.839, 7.098], [0.493, 10.04, 11.831], [7.184, 0.865, 9.582], [7.56, 3.459, 6.009], [8.124, 7.571, 11.492], [10.188, 4.301, 6.461], [5.775, 2.613, 11.566], [1.618, 2.688, 5.62], [0.97, 7.788, 8.822], [1.115, 6.192, 8.948], [10.027, 0.77, 11.406], [4.386, 8.223, 7.546], [2.806, 1.428, 15.334], [6.209, 0.022, 7.465], [9.928, 0.732, 9.812], [0.701, 8.116, 7.288], [10.209, 9.089, 5.269], [10.398, 4.024, 9.933], [1.938, 4.718, 12.332], [6.171, 10.5, 5.835], [0.667, 1.459, 7.725], [8.266, 6.332, 10.444], [2.554, 3.367, 12.978], [4.046, 6.995, 10.053], [5.818, 1.536, 5.374], [7.659, 10.104, 5.26], [1.819, 3.884, 7.976], [4.148, 8.184, 5.924], [5.887, 1.155, 8.575], [1.2, 8.951, 5.984], [4.926, 4.071, 5.821], [9.696, 1.158, 8.316], [5.078, 9.391, 5.334], [8.318, 3.719, 11.728], [6.707, 3.909, 11.458], [1.77, 10.483, 5.995], [5.759, 2.565, 7.784], [4.425, 4.595, 19.779], [4.456, 2.881, 23.28], [0.456, 9.885, 21.692], [6.92, 4.732, 20.023], [4.603, 6.611, 17.4], [5.385, 9.903, 19.541], [7.122, 8.131, 22.177], [1.954, 9.797, 17.942], [4.458, 6.38, 23.279], [3.313, 1.132, 23.702], [9.356, 9.454, 18.784], [5.755, 8.13, 23.65], [7.107, 7.353, 12.74], [0.458, 6.383, 21.692], [5.706, 9.884, 21.693], [4.77, 7.022, 14.329], [0.503, 4.631, 23.646], [8.232, 2.881, 21.888], [8.234, 6.382, 21.886], [6.053, 9.982, 15.793], [6.914, 8.094, 19.936], [7.425, 3.063, 15.564], [9.161, 1.114, 17.017], [5.364, 6.234, 19.558], [9.838, 1.296, 19.767], [1.786, 1.175, 20.087], [8.562, 4.632, 23.7], [0.581, 6.224, 19.588], [5.703, 2.882, 21.693], [3.314, 8.132, 23.701], [5.293, 1.287, 16.357], [9.366, 6.629, 18.522], [0.453, 2.88, 21.689], [9.708, 2.88, 23.276], [3.312, 4.632, 23.704], [6.961, 6.127, 17.952], [5.754, 4.63, 23.649], [9.71, 9.88, 23.28], [6.815, 9.961, 18.048], [9.707, 6.38, 23.277], [0.506, 1.132, 23.649], [8.428, 4.634, 18.561], [1.871, 4.632, 22.176], [2.984, 9.882, 21.89], [3.24, 0.78, 17.223], [5.706, 6.381, 21.692], [1.31, 8.164, 20.07], [9.692, 4.47, 19.981], [1.692, 4.541, 20.068], [8.564, 1.133, 23.704], [4.458, 9.882, 23.278], [7.121, 1.132, 22.178], [2.429, 7.4, 15.812], [0.671, 10.036, 19.563], [7.992, 8.106, 18.271], [6.707, 1.038, 20.112], [2.981, 2.882, 21.891], [2.985, 6.38, 21.89], [5.6, 2.992, 19.431], [5.754, 1.133, 23.651], [1.87, 1.131, 22.174], [2.956, 7.92, 17.652], [6.738, 5.623, 15.16], [8.233, 9.882, 21.896], [1.873, 8.131, 22.175], [4.41, 1.138, 18.94], [8.564, 8.129, 23.703], [0.505, 8.133, 23.648], [7.12, 4.631, 22.175], [10.112, 2.426, 15.014], [8.255, 0.902, 18.72], [0.653, 2.902, 19.537], [6.041, 6.566, 16.45], [1.854, 6.425, 18.177], [5.286, 3.701, 17.526], [4.316, 9.542, 16.982], [7.641, 8.873, 10.656], [7.649, 0.349, 14.946], [1.695, 7.681, 11.475], [4.642, 3.567, 14.788], [1.818, 3.984, 15.591], [10.158, 3.804, 17.632], [5.733, 2.964, 16.027], [7.514, 2.798, 18.472], [4.311, 8.154, 19.443], [6.928, 8.113, 16.343], [3.697, 1.021, 12.286], [2.989, 7.296, 14.215], [2.97, 3.028, 14.635], [0.614, 2.987, 16.385], [3.841, 9.896, 12.974], [6.14, 6.2, 13.593], [5.106, 9.782, 14.131], [8.567, 1.704, 15.504], [10.487, 2.223, 11.887], [1.536, 2.1, 17.657]]}, "run_times": ["melt and quench of 2 cells with the learned potential PET-MAD, 64 runs (168 atoms): 2,081 to 5,471 s each on 4 vCPUs (AMD EPYC, Intel Xeon).", "r²SCAN relaxation, 127 runs (168 atoms): 105 to 749 s each on 16 vCPUs (AMD EPYC, Intel Xeon).", "HSE06 single point, 4 runs (168 atoms): 431 to 1,491 s each on 16 vCPUs (AMD EPYC, Intel Xeon)."]}